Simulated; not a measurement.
{"formula": "K2CoF6", "space_group": "Fm-3m", "property": "orbital make-up of the electronic states", "method": {"name": "r²SCAN+U (U = 2.3 eV on Co), with Löwdin's projections of the states", "program": "our DFT code", "known_error": "In our tests on eleven compounds of Cr to Ni, VASP's U, which acts on other orbitals than our DFT code's, gave the d states 1 to 9 points more of the valence edge, in one made the lowest empty state another band's, and moved the d states' centre up by up to 0.4 eV and the anion's p down by up to 0.6 in the five where those were compared, while another choice of orbitals often changes a share by 10 to 60% of itself."}, "notes": ["Our DFT code projects the states on free atoms' orbitals, made orthogonal by Löwdin's method, and our own script averages over energy, so counts and shares are approximate.", "A shell's centre is the mean energy of the middle 80% of its filled states, over all its element's atoms, and its marks are the means around their 10% and 90% points. Its count includes its share of the bonds, so a formally empty shell has one too.", "What a shell has below the lowest energy that is counted, as in the 2s bands of N, O and F, is left out, so its count can be short.", "Energies are from the valence-band top, and states are counted down to −12 eV, or −17 for K 3p. A shell may have gaps between its marks, so its centre is a mean and needn't be a level. Weight in a distant band can pull a mark far out, and the centre too.", "The U lowers the filled states of the shell that it acts on and raises the empty ones, so these figures depend on its size.", "The shares of the highest filled and the lowest empty state are means over any states that are degenerate with them. Those within 0.3 eV can differ, since a flatter band nearby can outweigh that state.", "The rest of the states lies in shells that aren't named, such as most elements' outer s, or in no orbital, as between the atoms. Most metals' empty p shells aren't projected on, so their neighbours' counts and shares take in part of that weight.", "The remaining notes are on the crystal's structure and ground state.", "In our tests on five chlorides and bromides, the gap in r²SCAN with a U was up to 1.5 eV too narrow. We have tested no fluoride, whose gap may be several eV too narrow.", "r²SCAN+U can choose the wrong magnetic order, or give one to a crystal that really has none.", "With a U, an order of the d orbitals can distort a crystal far more than it really does."], "caution": "The crystal's structure or ground state is in some doubt; see the notes after the results.", "values": {"filled_shells": {"K 3p": {"electrons_per_atom": 6.0, "centre_eV": -9.51, "lower_mark_eV": -9.6, "upper_mark_eV": -9.4}, "Co 3d": {"electrons_per_atom": 6.7, "centre_eV": -3.32, "lower_mark_eV": -5.1, "upper_mark_eV": -0.2}, "F 2p": {"electrons_per_atom": 5.6, "centre_eV": -1.92, "lower_mark_eV": -4.2, "upper_mark_eV": -0.7}}, "shares_within_0.3_eV_of_the_valence_band_top_percent": {"F 2p": 50, "Co 3d": 48, "the rest": 1}, "shares_within_0.3_eV_of_the_conduction_band_bottom_percent": {"Co 3d": 81, "F 2p": 18, "the rest": 1}, "shares_of_the_highest_filled_state_percent": {"F 2p": 52, "Co 3d": 47, "the rest": 1}, "shares_of_the_lowest_empty_state_percent": {"Co 3d": 82, "F 2p": 18, "the rest": 1}, "other_spins_edge_below_the_valence_band_top_eV": 0.43, "other_spins_edge_above_the_conduction_band_bottom_eV": 0.38, "top_and_bottom_have_opposite_spins": false}, "structure": {"cell": {"a": 8.063}, "sites": [["K", "8c", 0.25, 0.25, 0.25], ["Co", "4a", 0, 0, 0], ["F", "24e", 0.2216, 0, 0]], "relaxed_in": "r²SCAN+U (U = 2.3 eV on Co)", "starting_structure": "a calculated one from the Materials Project"}, "ground_state": {"method": "r²SCAN+U", "program": "our DFT code", "energy_above_hull_meV_per_atom": 0, "magnetic_order": "ferromagnetic", "kind_of_order_is_decided_in_this_method": false}, "notes_on_the_results": {"notes": ["The highest energy at which K 3p holds most of the states is −9.37 eV, and the next band begins 3.90 eV above that.", "The remaining notes are on the crystal's structure and ground state.", "The crystal's relaxation began in space group I4/mmm with 9 atoms in the primitive cell, and ended within 0.03 Å of the higher symmetry of space group Fm-3m.", "The magnetic order is undecided, since the lowest states are too close to rank with confidence.", "The gap depends on the order: in r²SCAN+U and on the same k-points, another state, with opposed spins and no net moment, has a gap that is 0.07 eV wider.", "The electrons with a U may settle in several states, and this is the lowest that a search found in this cell."]}, "run_times": {"this_property": ["Our DFT code, r²SCAN+U single point with density of states (9 atoms, 6×6×6 k-mesh, 12×12×12 k-mesh for the density of states, spin-polarised): 29 s on 16 vCPUs (AMD EPYC)."]}}